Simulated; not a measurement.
{"formula": "Rh(SO4)F", "space_group": "P-1", "property": "Bader charges", "method": {"name": "r²SCAN, with Bader's analysis of the density", "program": "our DFT code", "known_error": "In our tests on over 100 crystals, our DFT code's and VASP's mean charges of an element differed by 0.01 e in the median, and by about 0.3 e at most, in perchlorates, where our DFT code's match a calculation with all the electrons."}, "notes": ["A Bader charge is not an oxidation state: in a salt it's usually smaller, and in an alloy it also counts how the atoms share the space.", "Our own script averages the atoms' charges, and gives any maximum of the density on a bond between two like atoms of a non-metal or metalloid to those atoms.", "The remaining notes are on the crystal's structure and ground state.", "In our tests on compounds of Rh, Ir, Pd, Pt or Au with oxygen or a halogen, the gap in r²SCAN was typically 30 to 50% narrower than HSE06's, which may itself be too wide."], "values": {"mean_charges_e": {"Rh": 1.62, "S": 4.07, "O": -1.28, "F": -0.57}, "mean_basin_volumes_Å3": {"Rh": 11.9, "S": 3.4, "O": 13.6, "F": 12.2}}, "structure": {"cell": {"a": 5.039, "b": 5.185, "c": 7.211, "alpha": 68.28, "beta": 69.28, "gamma": 84.33}, "sites": [["Rh", "1a", 0, 0, 0], ["Rh", "1f", 0.5, 0, 0.5], ["S", "2i", 0.0646, 0.3628, 0.2646], ["O", "2i", 0.164, 0.6575, 0.1651], ["O", "2i", 0.1729, 0.2364, 0.4436], ["O", "2i", 0.1791, 0.2238, 0.1077], ["O", "2i", 0.2506, 0.6486, 0.65], ["F", "2i", 0.3774, 0.0716, 0.7692]], "relaxed_in": "r²SCAN", "starting_structure": "a calculated one from the Open Quantum Materials Database"}, "ground_state": {"method": "r²SCAN", "program": "our DFT code", "energy_above_hull_meV_per_atom": 0, "magnetic_order": "none"}, "run_times": {"this_property": ["Our DFT code, r²SCAN single point with Bader charges (14 atoms, 280 k-points): 11 s on 16 vCPUs (AMD EPYC)."]}}